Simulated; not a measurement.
{"formula": "Rb3NaU2Se6", "space_group": "C2/m", "property": "orbital make-up of the electronic states", "method": {"name": "r²SCAN+rVV10, with Löwdin's projections of the states", "program": "our DFT code", "known_error": "In our tests on 61 crystals, our DFT code and VASP agreed within 0.05 eV on a centre and 1 point on a share nine times in ten, but another choice of orbitals often changes a share by 10 to 60% of itself, and typically moves a centre by 0.1 eV, or by 0.3 for an early metal's d and 0.7 for a metal's p."}, "notes": ["Our DFT code projects the states on free atoms' orbitals, made orthogonal by Löwdin's method, and our own script averages over energy, so counts and shares are approximate.", "A shell's centre is the mean energy of the middle 80% of its filled states, over all its element's atoms, and its marks are the means around their 10% and 90% points. Its count includes its share of the bonds, so a formally empty shell has one too.", "Energies are from the Fermi level, and states are counted down to −12 eV, or −17 for Rb 4p, U 6d and Se 4p. A shell may have gaps between its marks, so its centre is a mean and needn't be a level. Weight in a distant band can pull a mark far out, and the centre too.", "In reality the 5f states of U are much changed by spin–orbit coupling and by correlation, which are left out, so their figures are only a rough guide.", "Densities of states are of both spins, and are converged to about 5%, except beside narrow peaks and in dips. Those at the Fermi level are averaged over about 0.1 eV, so beside a steep edge they take in its tail.", "The empty d shell of Rb isn't projected on, though those of Ca, Sr and Ba are. So the other atoms' figures take in part of that weight, and can read up to about a fifth higher than they would beside one of those three.", "The rest of the states lies in shells that aren't named, such as most elements' outer s, or in no orbital, as between the atoms. Most metals' empty p shells aren't projected on, so their neighbours' counts and shares take in part of that weight.", "The d shell of U is wide enough to take in part of the neighbours' states, so its weight in the filled states and at the Fermi level can be too high.", "These states are calculated without spin–orbit coupling, which would split Rb 4p and Se 4p.", "The remaining notes are on the crystal's structure and ground state.", "A partly filled 5f shell has several states in r²SCAN, and a calculation can end in one that is up to 0.1 eV per atom above the lowest, with another gap and another ranking of the magnetic orders.", "The ground state's moments on uranium are the spins alone, without the orbital moments that spin–orbit coupling brings. The real moments on uranium, and their order, may be quite different, or they may vanish.", "r²SCAN puts the filled 5f levels of uranium too high and the empty ones too low, which can close a gap, and then makes its magnetic order unreliable.", "The ground state's two gaps alone don't show whether spin–orbit coupling has inverted the bands.", "r²SCAN+rVV10 can give a metal moments that are too large, or that the real one lacks, and can choose the wrong order."], "caution": "The crystal's structure or ground state is in some doubt; see the notes after the results.", "structure": {"cell": {"a": 7.403, "b": 12.808, "c": 8.23, "beta": 107.27}, "sites": [["Rb", "2a", 0, 0, 0], ["Rb", "4g", 0, 0.3436, 0], ["Na", "2d", 0, 0.5, 0.5], ["U", "4h", 0, 0.1675, 0.5], ["Se", "4i", 0.2104, 0, 0.695], ["Se", "8j", 0.2453, 0.3214, 0.7006]], "relaxed_in": "r²SCAN+rVV10", "starting_structure": "a calculated one from the Alexandria database"}, "values": {"filled_shells": {"Rb 4p": {"electrons_per_atom": 6.0, "centre_eV": -11.68, "lower_mark_eV": -12.2, "upper_mark_eV": -11.5}, "U 6d": {"electrons_per_atom": 2.4, "centre_eV": null, "lower_mark_eV": null, "upper_mark_eV": -2.3}, "U 5f": {"electrons_per_atom": 2.9, "centre_eV": -1.04, "lower_mark_eV": -2.4, "upper_mark_eV": -0.2}, "Se 4p": {"electrons_per_atom": 4.7, "centre_eV": -2.61, "lower_mark_eV": -3.7, "upper_mark_eV": -1.8}}, "states_at_the_fermi_level_per_eV_per_atom": 0.18, "mean_states_per_eV_per_atom_in_ranges_from_the_fermi_level": {"−1.5 to 0 eV": 0.22, "−0.3 to 0 eV": 0.2, "0 to 0.3 eV": 0.21, "0 to 1.5 eV": 0.68}, "shares_at_the_fermi_level_percent": {"U 5f": 81, "Se 4p": 12, "U 6d": 5, "the rest": 3}, "states_at_the_fermi_level_per_eV_per_atom_of_its_element": {"U 6d": 0.053, "U 5f": 0.87, "Se 4p": 0.041}}, "ground_state": {"method": "r²SCAN+rVV10", "program": "our DFT code", "energy_above_hull_meV_per_atom": 0, "magnetic_order": "ferromagnetic"}, "notes_on_the_results": {"notes": ["Part of U 6d lies far down, among the s bands, which pull its lower mark down to −12.8 eV, and can pull its centre too, which comes out at −4.34 eV, so neither is given as a value.", "Within 1.5 eV of the Fermi level the density of states, per eV and atom and averaged over about 0.1 eV, is highest (2.43) at +1.45 eV. Unaveraged, it is under 0.002, as in a gap or a very light band, from about −1.52 to −0.87 eV.", "The remaining notes are on the crystal's structure and ground state.", "The gap depends on the magnetic order: on the k-points of the final runs in r²SCAN+rVV10, an order with opposed spins at +18.9 meV per U has a gap of about 0.4 eV, where the given order has none.", "The ground state's bands, in r²SCAN+rVV10, touch or overlap only slightly, and that functional can close a real gap."]}, "run_times": {"this_property": ["Our DFT code, r²SCAN+rVV10 single point with density of states (12 atoms, 180 k-points, 1,089-point k-mesh for the density of states, spin-polarised): 4.5 min on 16 vCPUs (Intel Xeon)."]}}